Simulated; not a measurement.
{"formula": "CaCu2In", "space_group": "Pmma", "property": "orbital make-up of the electronic states", "method": {"name": "r²SCAN, with Löwdin's projections of the states", "program": "our DFT code", "known_error": "In our tests on 61 crystals, our DFT code and VASP agreed within 0.05 eV on a centre and 1 point on a share nine times in ten, but another choice of orbitals often changes a share by 10 to 60% of itself, and typically moves a centre by 0.1 eV, or by 0.3 for an early metal's d and 0.7 for a metal's p."}, "notes": ["Our DFT code projects the states on free atoms' orbitals, made orthogonal by Löwdin's method, and our own script averages over energy, so counts and shares are approximate.", "A shell's centre is the mean energy of the middle 80% of its filled states, over all its element's atoms, and its marks are the means around their 10% and 90% points. Its count includes its share of the bonds, so a formally empty shell has one too.", "Energies are from the Fermi level, and states are counted down to −12 eV, or −17 for In 5s and In 5p. A shell may have gaps between its marks, so its centre is a mean and needn't be a level. Weight in a distant band can pull a mark far out, and the centre too.", "Densities of states are of both spins, and are converged to about 5%, except beside narrow peaks and in dips. Those at the Fermi level are averaged over about 0.1 eV, so beside a steep edge they take in its tail.", "The rest of the states lies in shells that aren't named, such as most elements' outer s, or in no orbital, as between the atoms. Most metals' empty p shells aren't projected on, so their neighbours' counts and shares take in part of that weight.", "The empty d shell of Ca is projected on for the shares, and not for the counts.", "The d shell of Ca is wide enough to take in part of the neighbours' states, so its weight at the Fermi level can be too high.", "These states are calculated without spin–orbit coupling, which would split In 5p."], "structure": {"cell": {"a": 5.183, "b": 4.058, "c": 7.27}, "sites": [["Ca", "2e", 0.25, 0, 0.2975], ["Cu", "2b", 0, 0.5, 0], ["Cu", "2e", 0.25, 0, 0.903], ["In", "2f", 0.25, 0.5, 0.6543]], "relaxed_in": "r²SCAN", "starting_structure": "a calculated one from the Alexandria database"}, "values": {"filled_shells": {"Cu 3d": {"electrons_per_atom": 9.8, "centre_eV": -3.09, "lower_mark_eV": -4.1, "upper_mark_eV": -2.2}, "In 5s": {"electrons_per_atom": 1.5, "centre_eV": -5.62, "lower_mark_eV": -7.7, "upper_mark_eV": -1.8}, "In 5p": {"electrons_per_atom": 2.8, "centre_eV": -2.36, "lower_mark_eV": -5.6, "upper_mark_eV": -0.5}}, "states_at_the_fermi_level_per_eV_per_atom": 0.39, "mean_states_per_eV_per_atom_in_ranges_from_the_fermi_level": {"−1.5 to 0 eV": 0.42, "−0.3 to 0 eV": 0.37, "0 to 0.3 eV": 0.4, "0 to 1.5 eV": 0.41}, "shares_at_the_fermi_level_percent": {"In 5p": 30, "Ca 3d": 25, "Cu 3d": 12, "In 5s": 4, "the rest": 29}, "states_at_the_fermi_level_per_eV_per_atom_of_its_element": {"Ca 3d": 0.39, "Cu 3d": 0.097, "In 5s": 0.061, "In 5p": 0.47}}, "ground_state": {"method": "r²SCAN", "program": "our DFT code", "energy_above_hull_meV_per_atom": 28, "magnetic_order": "none"}, "notes_on_the_results": {"notes": ["Within 1.5 eV of the Fermi level the density of states, per eV and atom and averaged over about 0.1 eV, is highest (0.50) at −0.85 eV. Within 1.5 eV of the Fermi level it is lowest (0.35) at −0.30 eV."]}, "run_times": {"this_property": ["Our DFT code, r²SCAN single point with density of states, 2 runs (8 atoms, 315 k-points, 1,872-point k-mesh for the density of states): 19 to 25 s each on 16 vCPUs (AMD EPYC).", "Of these, the runs added for the analysis of the shells (methods run: r²SCAN) used 5.1 vCPU-minutes.", "Of these, the runs added for the analysis of the Fermi level (methods run: r²SCAN) used 6.7 vCPU-minutes.", "A calculation may also rest on runs that weren't added for it."]}}